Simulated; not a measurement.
{"material": "amorphous Si₈₀B₂₀ oxynitride with 26% N", "nominal_atomic_percent": {"B": 7.46, "N": 16.3, "O": 46.4, "Si": 29.83}, "how_its_cells_were_made": "The learned potential PET-MAD-S 1.6 cooled 6 melts of about 101 atoms (starting temperature 4300 to 4500 K) at 120 K/ps, with its pressure corrected to DFT's, to 45% of their starting temperature, and then to 300 K in a few ps. VASP, in r²SCAN+rVV10 without spin, then relaxed each glass's atoms and volume at 0 K. Springs kept the hot anions from pairing. So fast a quench leaves more disorder than a real glass has, and the composition may really crystallise or unmix.", "caution": "Some of these results are doubtful; see the notes after them.", "cell": "Number 5 of 6. One cell's values scatter about the glass's.", "atoms_in_the_cell": {"B": 8, "N": 16, "O": 48, "Si": 30}, "structure": {"method": "A learned potential's quench, last relaxed in r²SCAN+rVV10 by our DFT code.", "cubic_cell_side_angstrom": 11.379, "positions_angstrom": {"B": [[7.37, 6.72, 2.24], [1.0, 0.24, 11.15], [1.22, 7.93, 5.77], [9.21, 1.48, 1.26], [7.36, 4.39, 2.99], [10.08, 5.8, 10.18], [2.2, 11.03, 1.97], [6.01, 6.16, 4.3]], "N": [[7.29, 7.39, 7.71], [4.82, 7.16, 7.37], [6.82, 7.68, 1.32], [5.84, 9.55, 6.15], [6.28, 0.26, 10.32], [2.58, 7.49, 2.95], [2.86, 8.16, 9.18], [3.88, 0.36, 6.2], [8.87, 6.64, 2.36], [6.71, 5.69, 3.1], [1.13, 1.08, 9.96], [2.21, 3.51, 10.81], [3.74, 10.9, 9.21], [1.89, 7.14, 6.56], [4.03, 7.07, 0.39], [0.6, 8.75, 4.83]], "O": [[1.24, 3.56, 8.6], [9.7, 10.06, 6.19], [3.29, 2.01, 8.52], [1.22, 10.22, 8.32], [3.59, 9.37, 4.6], [7.99, 11.36, 8.05], [7.88, 8.26, 10.36], [0.01, 7.77, 2.41], [8.21, 4.17, 1.91], [10.41, 0.1, 8.33], [1.7, 0.37, 0.9], [8.98, 1.47, 4.93], [5.0, 9.46, 11.27], [10.9, 2.39, 3.52], [2.82, 5.0, 1.7], [7.69, 3.18, 6.35], [6.47, 1.13, 5.13], [5.9, 9.32, 8.89], [7.37, 10.25, 0.87], [0.16, 10.56, 10.78], [10.3, 2.27, 0.96], [9.42, 8.85, 1.09], [9.32, 9.06, 8.47], [9.19, 0.75, 2.42], [4.75, 8.89, 2.34], [9.51, 8.94, 3.79], [7.19, 3.31, 3.82], [9.52, 6.53, 9.17], [1.39, 2.88, 1.92], [7.01, 2.49, 8.72], [11.36, 5.34, 10.07], [3.89, 2.56, 1.41], [3.38, 0.08, 2.47], [2.59, 5.77, 9.52], [6.42, 5.77, 5.55], [9.35, 5.53, 11.3], [1.64, 6.97, 0.27], [6.2, 4.78, 7.93], [10.9, 11.17, 4.21], [4.96, 7.03, 4.21], [1.51, 9.97, 2.48], [4.42, 1.91, 3.91], [5.81, 0.85, 1.7], [10.8, 4.64, 1.99], [5.12, 2.81, 6.5], [3.26, 9.31, 7.1], [5.63, 0.66, 7.9], [8.15, 1.37, 0.41]], "Si": [[2.62, 3.5, 1.08], [6.89, 0.88, 8.84], [6.19, 6.17, 7.12], [7.92, 8.78, 0.5], [7.6, 2.29, 5.0], [2.03, 2.41, 9.48], [1.23, 8.52, 3.15], [4.04, 0.71, 7.94], [8.46, 7.75, 8.92], [3.2, 7.56, 7.51], [5.23, 10.32, 9.93], [6.87, 0.37, 0.55], [9.29, 10.48, 7.71], [0.28, 11.17, 9.24], [6.46, 3.28, 7.39], [4.04, 8.19, 3.6], [10.48, 9.73, 4.83], [10.02, 1.08, 3.79], [5.17, 8.22, 0.94], [2.72, 6.59, 1.48], [4.4, 1.36, 2.37], [9.8, 8.06, 2.44], [1.41, 4.68, 9.78], [5.99, 8.57, 7.45], [4.92, 1.56, 5.42], [11.2, 3.07, 2.09], [2.7, 9.73, 8.64], [4.31, 10.05, 5.91], [9.37, 5.24, 1.52], [2.83, 7.08, 10.48]]}}, "density": {"method": "The volume that VASP's r²SCAN+rVV10 gave after the learned potential's quench.", "known_error": "It was 4% from the measured density (root mean square) in 45 oxide glasses and dense films.", "caution": "Some of these results are doubtful; see the notes after them.", "g_per_cm3": 2.16, "notes_on_the_results": {"caution": ["In this cell, 8.5% of the volume lies over 2.2 Å from any atom, where another cell of this glass has 2%. Such holes can put the density, the conductivity and the dielectric constants far under a dense film's."]}}, "thermal_conductivity": {"method": "Calculated by the harmonic theory of Allen and Feldman, in r²SCAN+rVV10 without spin, by our plane-wave PAW DFT code. That relaxed the cell's atoms again at its volume, to 0.003 eV/Å, and found its force constants by perturbation theory, at 500 eV and Γ. They were interpolated to 4×4×4 wavevectors, with the long-ranged forces of the Born charges. A mode's diffusivity sums its couplings to the others by the heat flux, and we gave that sum's delta function a Gaussian's standard deviation of 1.7 meV, which is four spacings of the lower half of the modes. The modes have Bose–Einstein statistics, and the structure is frozen at every temperature. Anharmonicity, the long free paths of sound waves, any electrons' heat and a film's interfaces are left out.", "known_error": "It usually reads low, and it failed its check on films. For about 55 bulk oxide glasses at room temperature, it gave a median 0.8 of the measured value, and 0.65 to 1.1 for eight in ten. About a quarter of those were measured as diffusivities, which we multiplied by our own heat capacities. For 19 oxide and nitride films the median was 0.8 too, but that range was 0.5 to 1.6, and it predicted the changes between one laboratory's films no better than assuming none. In–Zn and In–Ga–Zn oxides read 0.45 to 0.75, and no oxide of Hf or Zr could be checked. Other temperatures are nearly unchecked, and the cold values can be much lower still, as Si₃N₄'s was at 100 K.", "at_300_k_w_per_m_k": 0.857, "along_x_y_and_z_at_300_k_w_per_m_k": [0.794, 0.931, 0.846], "by_temperature_w_per_m_k": {"100 K": 0.395, "150 K": 0.567, "200 K": 0.692, "250 K": 0.785, "300 K": 0.857, "400 K": 0.956, "500 K": 1.02, "600 K": 1.06}}, "dielectric_response": {"method": "Perturbation theory in r²SCAN+rVV10 by our DFT code, on a shifted 2×2×2 mesh, with the ions' part from the harmonic modes at Γ. One soft mode can dominate that part in a cell.", "known_error": "These weren't themselves checked against measurements. In 356 oxide cells both constants were a median 2% above those of a method in VASP, whose static constant erred by about 25% against measured oxides. That one was 1.6 to 1.8 times too high for five of nine films with much La or Zr, and only 0.4 to 0.6 of the four highest measured constants, those of Nb₂O₅, SrTa₂O₆, LaLuO₃ and a bismuth borate.", "electronic_dielectric_constant": 2.38, "static_dielectric_constant": 4.17, "mean_born_charges_e": {"B": 2.12, "N": -1.93, "O": -1.68, "Si": 3.15}}, "notes_on_the_results": {"caution": ["In this cell, as last relaxed in r²SCAN+rVV10 by our DFT code, boron has only two neighbours within 2 Å at 1 of 8 sites. The learned potential's fast quench often leaves such atoms, which a real glass needn't have. In r²SCAN+rVV10, cells with them typically have a harmonic mode at 1,800 to 2,100 cm⁻¹, which cells without them lack."]}, "run_times": ["r²SCAN+rVV10 relaxation, perturbation theory with a field and Allen–Feldman sums in our DFT code (102 atoms): 413 s on 16 vCPUs (AMD EPYC)."]}